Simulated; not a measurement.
{"formula": "NiCr2O4", "space_group": "Fd-3m", "property": "relaxed structure and ground state", "method": {"name": "AM05", "program": "VASP 6.6.1", "in_general": "The crystal is relaxed with density functional theory in VASP, a plane-wave PAW code, using AM05, a GGA functional, with spin. DFT starts from a learned potential's guess (PET-MAD or PET-OMat) where that lies near the starting structure, and from the starting structure too where the guess goes far. A few collinear magnetic orders are tried wherever a moment survives, and the relaxation keeps the starting symmetry unless such an order lowers it. All this is at 0 K, for perfectly ordered crystals, without zero-point energy, spin–orbit coupling, a Hubbard U or long-range dispersion forces. VASP gives the energies, forces and stresses, and our own optimiser moves the atoms and the cell, with the stress corrected for the finite cutoff.", "caveats": ["The ground state's runs didn't search the filling of the open d or f shell, so a state of lower energy, perhaps with a gap, may have been missed."]}, "structure": {"origin_choice": 2, "cell": {"a": 8.189}, "sites": [["Ni", "8a", 0.125, 0.125, 0.125], ["Cr", "16d", 0.5, 0.5, 0.5], ["O", "32e", 0.2611, 0.2611, 0.2611]], "relaxed_in": "AM05", "starting_structure": "a measured one from the Crystallography Open Database", "before_relaxation": {"space_group": "Fd-3m", "origin_choice": 2, "cell": {"a": 8.309}, "sites": [["Ni", "8a", 0.125, 0.125, 0.125], ["Cr", "16d", 0.5, 0.5, 0.5], ["O", "32e", 0.2615, 0.2615, 0.2615]]}}, "values": {"volume_Å3_per_atom": 9.81, "density_g_per_cm3": 5.48, "band_gap_eV": 0.0, "magnetic_order": "ferrimagnetic", "net_spin_moment_μB_per_formula_unit": 1.0, "largest_atomic_spin_moment_μB": 2.16}, "measured": ["Measured at 302 K: a = 8.309 Å (Ueno et al., Acta Crystallographica C, 1999; COD 2009226). The relaxed volume is 4.3% smaller. In the measured cell, the relaxed fractional coordinates put every atom within 0.01 Å of its measured place."], "notes_on_the_results": {"notes": ["Relaxed NiCr₂O₄: space group Fd-3m, 14 atoms in the primitive cell, 9.81 Å³ per atom, 5.48 g/cm³", "Neighbours: Ni has 4 O at 1.93 Å [NiO₄ tetrahedron]. Cr has 6 O at 1.96 Å [CrO₆ octahedron, angles 85 to 95°]. O has 1 Ni at 1.93 Å and 3 Cr at 1.96 Å. The shortest Cr–Cr distance is 2.90 Å, Ni–Cr 3.40 Å and Ni–Ni 3.55 Å.", "Elemental O couldn't be calculated in AM05, so there is no formation energy.", "Magnetism: undecided, since the lowest states are too close to rank with confidence. One has a net moment of 4.0 μB per formula unit, and the results here are for another, which is ferrimagnetic, with a net moment of 1.00 μB per formula unit (μ₀M = 0.170 T). Spins are opposed in half of the Cr–Cr pairs at 2.90 Å and in 3/4 of the Cr–Ni pairs at 3.40 Å. The moments within atomic spheres, whose radii are about 0.4 of each atom's shortest bond and so grow with it, are Ni −1.19; Cr 2.10 and −2.16; O −0.07 μB.", "This is the lowest state found from 11 collinear starts. On the structure relaxed from parallel spins, rougher runs with fewer k-points give the states these energies in meV per Ni or Cr atom, by the share of pairs that are opposed: Cr opposed to Ni (none of Cr–Cr at 2.91 Å, all of Cr–Ni at 3.41 Å and none of Ni–Ni at 3.56 Å), 0; this order (half of Cr–Cr at 2.91 Å, 3/4 of Cr–Ni at 3.41 Å and none of Ni–Ni at 3.56 Å), +10.6; 2/3 of Cr–Cr at 2.91 Å, half of Cr–Ni at 3.41 Å and half of Ni–Ni at 3.56 Å, +57. With each relaxed and with the full k-points, this state lies 2.2 meV per Ni or Cr atom below the state that parallel spins led to. The order that is lowest in the list ends 2.2 meV per Ni or Cr atom above this one. Some spins of a parallel start turned over by themselves, so there is no relaxed parallel state to compare with. The list leaves out further states, from +60 up.", "This order strains the crystal by up to 1.9% and shifts atoms by up to 0.02 Å, which is averaged out in the structure above. Before that averaging, Ni has 4 O (1 at 1.91 and 3 at 1.94 Å); 1/4 of Cr has 6 O at 1.98 Å and 3/4 has 6 O (4 at 1.95 and 2 at 1.96 Å).", "Band gap (AM05): none, so it is a metal. The density of states at the Fermi level, averaged over about 0.1 eV, is 0.51 per eV per atom. Its spin polarisation is 100%, in favour of the majority spin. It is a half-metal: the minority spin has a gap of 1.05 eV, with the Fermi level 0.19 eV above the gap's lower edge."]}, "run_times": {"this_calculation": ["VASP, AM05 single point, 14 runs (14 atoms): from 53 s (5×5×5 k-mesh, light settings) to 4.3 min (5×5×5 k-mesh, spin-polarised, light settings) on 16 vCPUs, summing to 28 min.", "VASP, AM05 single point, 2 runs (28 atoms, 64 k-points, spin-polarised, light settings): 5.0 to 6.0 min each on 32 vCPUs.", "The learned potential PET-OMat, finite-difference Hessian to precondition DFT's relaxation, 3 runs: from 7 s (14 atoms) to 13 s (28 atoms) on 4 vCPUs (Intel Xeon), summing to 31 s.", "VASP, AM05 relaxation, 2 runs (14 atoms, 5×5×5 k-mesh, spin-polarised): 6.0 min (4 steps) and 8.0 min (5 steps) on 16 vCPUs (AMD EPYC).", "VASP, AM05 relaxation (28 atoms, 72 k-points, spin-polarised, 6 steps): 62 min on 32 vCPUs (AMD EPYC).", "VASP, AM05 single point with band energies (14 atoms, 7×7×7 k-mesh, bands at 136 k-points, spin-polarised): 13 min on 16 vCPUs (AMD EPYC).", "Together these used 54 vCPU-hours."]}}